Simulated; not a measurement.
{"material": "amorphous Ti₀.₉Zr₀.₁O₂ on Si", "family": "amorphous insulators on silicon, germanium and other cubic channels", "design": {"channel": "Si", "host": "Ti", "guest": "Zr", "share": 0.1, "nitrogen": 0}, "what": "one periodic stack of amorphous Ti₀.₉Zr₀.₁O₂ and Si(001), with two interfaces", "formula": "Ti35Zr4O94Si88", "method": "A stack is periodic, with two abrupt interfaces on Si(001), and has no native oxide, interlayer, hydrogen or fixed charge. The insulator has just enough extra anions to take the electrons of the faces' cut bonds. The insulator was melted and quenched between the faces by the learned potential PET-MAD, with every mass set to 25 u, under restraints that keep the channel whole, its back bonds free of anions, the anions apart and the film unpolarised. Then r²SCAN relaxed it for up to about eight steps at one k-point, with the channel's inner planes held, and lined up the two sides by the potentials at their atoms. The insulator's edges are medians over 6 cells of the glass alone, which PET-MAD quenched and r²SCAN relaxed. They are from PBE0 with 1/ε∞ of exact exchange, in one snapshot of PET-MAD's zero-point and 300 K vibrations. The channel's edges are HSE06's at r²SCAN's lattice, with the valence edge raised as spin–orbit coupling raises r²SCAN's. The code is our DFT code, but for the channel's lattice and spin–orbit shift and the glass's ε∞, which are VASP's.", "check_against_measurements": {"summary": "This method failed its check, against internal photoemission from one group on 12 channels and photoemission from seven groups on silicon. Between channels, a change in the insulator's conduction edge over the channel's valence edge was 0.68 eV off (root mean square), where 0.5 was allowed and predicting no change gives 0.70. A change of insulator was 0.69 eV off for electrons, against 0.64, and 0.87 for holes, against 0.92. Without silica, both were about twice as far off as predicting no change. Against internal photoemission, the conduction edges of insulators other than silica lay 0.5 eV too low on silicon, on average, and 0.5 eV too high on germanium. Barriers for holes were 0.7 eV too high on average, and Al₂O₃'s and HfO₂'s on silicon 0.9 to 2.3 eV too high. Nine of the alloy channels weren't compared, SiGe among them. The channel's gap, which the barrier for electrons subtracts, is unchecked, as are the density, the permittivity and the bonds.", "properties": {}}, "caveats": ["The potential feels no long-range field, and it sets where the ions near the interface end up, and so the interface's dipole. Melting eight pairs again in r²SCAN moved their mean barriers by up to 0.7 eV, and the standard errors leave that out.", "A stack has a gap if r²SCAN gives it over 0.3 eV at its one k-point. The others are averaged in, and the mean is unsound if they are the majority.", "By our own rule, a cell is partly crystallised if its cations' strongest Bragg peak is over half a perfect crystal's. Glassy ones have 0.15 to 0.4 of it, and some lie between.", "The hybrid's gaps of these glasses can miss those of real films by about 2 eV either way. Silica's is 9.9 eV against a measured 8.9 (Afanas'ev and Stesmans, 2000)."], "against_photoemission": "This very pair wasn't compared. In the check's TiO₂ on Si, the barrier for holes is 1.13 eV above one group's measured value. This design may miss by another amount.", "this_stack": {"electron_barrier_ev": 0.506, "hole_barrier_ev": 3.212, "r2scan_gap_at_one_k_point_ev": 0.714}, "mean_of_all_stacks": {"electron_barrier_ev": null, "hole_barrier_ev": null, "percent_with_a_gap": 40.0}, "partly_crystallised": false, "strongest_bragg_peak_of_the_cations": 0.258, "mean_atom_of_the_channel_faces": {"bonds_to_insulator_anions": 2.0, "bonds_to_insulator_cations": 0.0, "bonds_along_the_face": 0.0, "share_with_under_four_bonds": 0.0}, "largest_force_left_ev_angstrom": 0.244, "quench_ps": 13.8, "structure_from_learned_potential": {"lattice_angstrom": [[10.88, 0.0, 0.0], [0.0, 10.88, 0.0], [0.0, 0.0, 31.025]], "sites_fractional": [["Si", 0.0272, 0.0228, 0.4384], ["Si", 0.2344, 0.2352, 0.4383], ["Si", 0.0256, 0.5215, 0.4381], ["Si", 0.226, 0.733, 0.4338], ["Si", 0.5108, 0.0197, 0.4401], ["Si", 0.7144, 0.2328, 0.4436], ["Si", 0.5288, 0.5152, 0.4417], ["Si", 0.7222, 0.7355, 0.4328], ["Si", 0.1268, 0.3764, 0.3949], ["Si", 0.375, 0.1276, 0.3945], ["Si", 0.1216, 0.8775, 0.3919], ["Si", 0.3763, 0.6183, 0.3974], ["Si", 0.6244, 0.3733, 0.3947], ["Si", 0.8704, 0.1292, 0.4006], ["Si", 0.6154, 0.8801, 0.3934], ["Si", 0.8741, 0.6234, 0.3953], ["Si", 0.996, 0.25, 0.3529], ["Si", 0.252, 0.0011, 0.3503], ["Si", 0.9961, 0.7494, 0.3503], ["Si", 0.2524, 0.4988, 0.3511], ["Si", 0.4987, 0.2514, 0.3506], ["Si", 0.7516, 0.0026, 0.3526], ["Si", 0.4954, 0.7476, 0.3513], ["Si", 0.751, 0.4978, 0.3511], ["Si", 0.125, 0.125, 0.3068], ["Si", 0.375, 0.375, 0.3068], ["Si", 0.125, 0.625, 0.3068], ["Si", 0.375, 0.875, 0.3068], ["Si", 0.625, 0.125, 0.3068], ["Si", 0.875, 0.375, 0.3068], ["Si", 0.625, 0.625, 0.3068], ["Si", 0.875, 0.875, 0.3068], ["Si", 0.0, 0.0, 0.263], ["Si", 0.25, 0.25, 0.263], ["Si", 0.0, 0.5, 0.263], ["Si", 0.25, 0.75, 0.263], ["Si", 0.5, 0.0, 0.263], ["Si", 0.75, 0.25, 0.263], ["Si", 0.5, 0.5, 0.263], ["Si", 0.75, 0.75, 0.263], ["Si", 0.125, 0.375, 0.2192], ["Si", 0.375, 0.125, 0.2192], ["Si", 0.125, 0.875, 0.2192], ["Si", 0.375, 0.625, 0.2192], ["Si", 0.625, 0.375, 0.2192], ["Si", 0.875, 0.125, 0.2192], ["Si", 0.625, 0.875, 0.2192], ["Si", 0.875, 0.625, 0.2192], ["Si", 0.0, 0.25, 0.1753], ["Si", 0.25, 0.0, 0.1753], ["Si", 0.0, 0.75, 0.1753], ["Si", 0.25, 0.5, 0.1753], ["Si", 0.5, 0.25, 0.1753], ["Si", 0.75, 0.0, 0.1753], ["Si", 0.5, 0.75, 0.1753], ["Si", 0.75, 0.5, 0.1753], ["Si", 0.125, 0.125, 0.1315], ["Si", 0.375, 0.375, 0.1315], ["Si", 0.125, 0.625, 0.1315], ["Si", 0.375, 0.875, 0.1315], ["Si", 0.625, 0.125, 0.1315], ["Si", 0.875, 0.375, 0.1315], ["Si", 0.625, 0.625, 0.1315], ["Si", 0.875, 0.875, 0.1315], ["Si", 0.0, 0.9983, 0.0878], ["Si", 0.2502, 0.2485, 0.0868], ["Si", 0.0011, 0.4981, 0.0857], ["Si", 0.251, 0.7481, 0.0871], ["Si", 0.497, 0.0003, 0.0847], ["Si", 0.7498, 0.2509, 0.0863], ["Si", 0.5054, 0.4943, 0.0897], ["Si", 0.7473, 0.7523, 0.0865], ["Si", 0.134, 0.378, 0.0409], ["Si", 0.3626, 0.1176, 0.0398], ["Si", 0.1113, 0.8596, 0.0439], ["Si", 0.3892, 0.6241, 0.0478], ["Si", 0.6161, 0.368, 0.0421], ["Si", 0.8828, 0.131, 0.0435], ["Si", 0.6241, 0.8774, 0.0396], ["Si", 0.8688, 0.62, 0.0433], ["Si", 0.041, 0.22, 0.9987], ["Si", 0.2202, 0.9867, 0.9984], ["Si", 0.9583, 0.765, 0.9956], ["Si", 0.278, 0.5013, 0.001], ["Si", 0.4599, 0.2736, 0.9976], ["Si", 0.7708, 0.9952, 0.0], ["Si", 0.529, 0.7154, 0.9982], ["Si", 0.7313, 0.5071, 0.0002], ["Ti", 0.861, 0.3173, 0.9223], ["O", 0.754, 0.1983, 0.5719], ["O", 0.4596, 0.294, 0.8706], ["O", 0.7372, 0.0633, 0.9556], ["Ti", 0.072, 0.0078, 0.5394], ["Ti", 0.2273, 0.6081, 0.8502], ["Ti", 0.9281, 0.7645, 0.8888], ["O", 0.6146, 0.4547, 0.5826], ["O", 0.2945, 0.5686, 0.7172], ["Ti", 0.615, 0.3738, 0.5295], ["O", 0.4826, 0.3636, 0.7566], ["O", 0.1376, 0.4296, 0.7599], ["O", 0.2722, 0.3808, 0.5791], ["O", 0.1686, 0.8531, 0.552], ["O", 0.1304, 0.1297, 0.4468], ["O", 0.1231, 0.632, 0.4483], ["O", 0.9984, 0.7542, 0.6367], ["Ti", 0.2979, 0.7368, 0.9316], ["Ti", 0.0396, 0.7791, 0.5805], ["Ti", 0.6146, 0.2607, 0.7617], ["O", 0.3919, 0.0736, 0.84], ["O", 0.0225, 0.6254, 0.7149], ["O", 0.4159, 0.8631, 0.7906], ["O", 0.7673, 0.7947, 0.4782], ["O", 0.7736, 0.675, 0.6865], ["O", 0.2913, 0.1786, 0.6286], ["O", 0.3474, 0.0909, 0.7511], ["O", 0.2538, 0.8869, 0.9616], ["O", 0.3348, 0.8543, 0.8782], ["Ti", 0.1069, 0.3418, 0.8147], ["O", 0.2363, 0.608, 0.967], ["O", 0.6059, 0.5244, 0.8614], ["O", 0.8903, 0.3831, 0.8731], ["O", 0.7647, 0.0799, 0.8355], ["O", 0.8191, 0.8909, 0.8982], ["O", 0.9604, 0.3818, 0.6999], ["O", 0.937, 0.1998, 0.6404], ["O", 0.0039, 0.9707, 0.4867], ["O", 0.9074, 0.1533, 0.893], ["O", 0.2767, 0.7995, 0.4764], ["Ti", 0.3102, 0.7138, 0.7614], ["O", 0.5899, 0.7894, 0.8488], ["O", 0.2999, 0.2983, 0.7006], ["O", 0.8803, 0.1233, 0.7273], ["O", 0.1526, 0.9986, 0.7991], ["Ti", 0.2947, 0.1178, 0.6893], ["O", 0.1315, 0.7262, 0.8861], ["O", 0.7034, 0.2593, 0.8987], ["O", 0.2629, 0.6801, 0.633], ["O", 0.2835, 0.1458, 0.9181], ["Ti", 0.3993, 0.6439, 0.6676], ["O", 0.6356, 0.6152, 0.9839], ["O", 0.1218, 0.0973, 0.9812], ["O", 0.1661, 0.4481, 0.65], ["Ti", 0.4649, 0.9044, 0.8505], ["O", 0.7294, 0.335, 0.647], ["O", 0.452, 0.7422, 0.7227], ["O", 0.5007, 0.2893, 0.6415], ["O", 0.0998, 0.5925, 0.5683], ["Ti", 0.3231, 0.3361, 0.6436], ["O", 0.9657, 0.93, 0.5752], ["O", 0.3404, 0.6116, 0.8894], ["O", 0.9128, 0.885, 0.7186], ["O", 0.9663, 0.7193, 0.9463], ["Zr", 0.0829, 0.9469, 0.7408], ["Ti", 0.1148, 0.1405, 0.9053], ["Ti", 0.7605, 0.0133, 0.7164], ["Ti", 0.7597, 0.7054, 0.528], ["O", 0.453, 0.7457, 0.9546], ["O", 0.2088, 0.7427, 0.8094], ["O", 0.5052, 0.206, 0.954], ["Ti", 0.7452, 0.036, 0.895], ["O", 0.5044, 0.2513, 0.5477], ["O", 0.6848, 0.3047, 0.8149], ["Ti", 0.6344, 0.6863, 0.7203], ["O", 0.447, 0.9749, 0.4843], ["O", 0.8267, 0.6602, 0.862], ["O", 0.9611, 0.265, 0.8005], ["O", 0.4997, 0.76, 0.6422], ["O", 0.2869, 0.2792, 0.485], ["O", 0.5651, 0.5564, 0.6852], ["O", 0.3689, 0.3893, 0.9833], ["O", 0.553, 0.0086, 0.5974], ["Ti", 0.5951, 0.4355, 0.6404], ["Ti", 0.676, 0.6554, 0.8356], ["O", 0.1278, 0.4716, 0.849], ["O", 0.3375, 0.5592, 0.7969], ["Ti", 0.3289, 0.4283, 0.7582], ["Ti", 0.2215, 0.5404, 0.6044], ["Ti", 0.6079, 0.3594, 0.8652], ["O", 0.6691, 0.6423, 0.7744], ["O", 0.6163, 0.0861, 0.7477], ["Ti", 0.0924, 0.4787, 0.7063], ["O", 0.6548, 0.8658, 0.723], ["O", 0.7978, 0.4319, 0.9616], ["Ti", 0.3268, 0.8994, 0.5192], ["O", 0.7217, 0.3149, 0.727], ["O", 0.9873, 0.8421, 0.8365], ["O", 0.5608, 0.0177, 0.8898], ["O", 0.5177, 0.4553, 0.4902], ["O", 0.9322, 0.4022, 0.5759], ["O", 0.0378, 0.168, 0.5531], ["O", 0.1466, 0.202, 0.8509], ["Ti", 0.8424, 0.226, 0.8394], ["O", 0.6718, 0.771, 0.5706], ["O", 0.6185, 0.1194, 0.4515], ["O", 0.1066, 0.9851, 0.8926], ["Ti", 0.9469, 0.523, 0.5383], ["Ti", 0.8536, 0.2616, 0.6881], ["Zr", 0.4822, 0.9443, 0.7359], ["O", 0.7257, 0.3041, 0.4895], ["Ti", 0.9251, 0.7347, 0.688], ["Ti", 0.9145, 0.2375, 0.5852], ["O", 0.4182, 0.8118, 0.5554], ["Ti", 0.276, 0.1236, 0.8049], ["O", 0.402, 0.4993, 0.6328], ["O", 0.1414, 0.0603, 0.6977], ["O", 0.9208, 0.704, 0.5442], ["Zr", 0.6288, 0.1627, 0.616], ["O", 0.718, 0.0781, 0.6659], ["O", 0.0174, 0.2734, 0.9497], ["O", 0.8695, 0.8849, 0.9927], ["Ti", 0.1414, 0.87, 0.8486], ["O", 0.2545, 0.0571, 0.5354], ["O", 0.408, 0.9989, 0.6803], ["O", 0.7721, 0.5395, 0.5243], ["O", 0.2727, 0.2931, 0.7946], ["Ti", 0.4418, 0.1519, 0.9024], ["O", 0.9905, 0.4674, 0.4854], ["O", 0.2033, 0.817, 0.7308], ["Ti", 0.5375, 0.8432, 0.5942], ["O", 0.6219, 0.6316, 0.4488], ["Zr", 0.3207, 0.2318, 0.5451]]}, "structure_after_r2scan": {"lattice_angstrom": [[10.88, 0.0, 0.0], [0.0, 10.88, 0.0], [0.0, 0.0, 31.025]], "sites_fractional": [["Si", 0.031, 0.0279, 0.4392], ["Si", 0.2361, 0.2384, 0.4357], ["Si", 0.0254, 0.5283, 0.4383], ["Si", 0.2251, 0.7366, 0.4338], ["Si", 0.5152, 0.026, 0.4399], ["Si", 0.7145, 0.2408, 0.4432], ["Si", 0.5257, 0.5209, 0.4387], ["Si", 0.7238, 0.738, 0.4347], ["Si", 0.1251, 0.3812, 0.3951], ["Si", 0.3765, 0.1282, 0.394], ["Si", 0.1212, 0.8812, 0.3925], ["Si", 0.3738, 0.6237, 0.3967], ["Si", 0.6234, 0.3766, 0.3939], ["Si", 0.8719, 0.1331, 0.4021], ["Si", 0.6189, 0.8832, 0.3947], ["Si", 0.8745, 0.6282, 0.3961], ["Si", 0.9969, 0.2511, 0.3529], ["Si", 0.2526, 0.0013, 0.35], ["Si", 0.9977, 0.7513, 0.3503], ["Si", 0.2525, 0.5007, 0.3507], ["Si", 0.4997, 0.252, 0.3499], ["Si", 0.7535, 0.0052, 0.3529], ["Si", 0.4981, 0.7506, 0.3514], ["Si", 0.7528, 0.5005, 0.351], ["Si", 0.125, 0.125, 0.3068], ["Si", 0.375, 0.375, 0.3068], ["Si", 0.125, 0.625, 0.3068], ["Si", 0.375, 0.875, 0.3068], ["Si", 0.625, 0.125, 0.3068], ["Si", 0.875, 0.375, 0.3068], ["Si", 0.625, 0.625, 0.3068], ["Si", 0.875, 0.875, 0.3068], ["Si", 0.0, 0.0, 0.263], ["Si", 0.25, 0.25, 0.263], ["Si", 0.0, 0.5, 0.263], ["Si", 0.25, 0.75, 0.263], ["Si", 0.5, 0.0, 0.263], ["Si", 0.75, 0.25, 0.263], ["Si", 0.5, 0.5, 0.263], ["Si", 0.75, 0.75, 0.263], ["Si", 0.125, 0.375, 0.2192], ["Si", 0.375, 0.125, 0.2192], ["Si", 0.125, 0.875, 0.2192], ["Si", 0.375, 0.625, 0.2192], ["Si", 0.625, 0.375, 0.2192], ["Si", 0.875, 0.125, 0.2192], ["Si", 0.625, 0.875, 0.2192], ["Si", 0.875, 0.625, 0.2192], ["Si", 0.0, 0.25, 0.1753], ["Si", 0.25, 0.0, 0.1753], ["Si", 0.0, 0.75, 0.1753], ["Si", 0.25, 0.5, 0.1753], ["Si", 0.5, 0.25, 0.1753], ["Si", 0.75, 0.0, 0.1753], ["Si", 0.5, 0.75, 0.1753], ["Si", 0.75, 0.5, 0.1753], ["Si", 0.125, 0.125, 0.1315], ["Si", 0.375, 0.375, 0.1315], ["Si", 0.125, 0.625, 0.1315], ["Si", 0.375, 0.875, 0.1315], ["Si", 0.625, 0.125, 0.1315], ["Si", 0.875, 0.375, 0.1315], ["Si", 0.625, 0.625, 0.1315], ["Si", 0.875, 0.875, 0.1315], ["Si", 0.0012, 0.9958, 0.0878], ["Si", 0.2521, 0.2473, 0.0862], ["Si", 0.0028, 0.4964, 0.086], ["Si", 0.2518, 0.7478, 0.0876], ["Si", 0.4993, 0.9994, 0.0854], ["Si", 0.7513, 0.2492, 0.0867], ["Si", 0.507, 0.4937, 0.0901], ["Si", 0.7511, 0.7481, 0.0871], ["Si", 0.1337, 0.3781, 0.0405], ["Si", 0.3701, 0.1181, 0.0393], ["Si", 0.113, 0.8569, 0.0437], ["Si", 0.3895, 0.6236, 0.0487], ["Si", 0.6212, 0.3692, 0.043], ["Si", 0.8799, 0.1257, 0.0434], ["Si", 0.6254, 0.8717, 0.0419], ["Si", 0.8728, 0.617, 0.0428], ["Si", 0.0357, 0.219, 0.0008], ["Si", 0.2268, 0.9858, 0.001], ["Si", 0.9638, 0.7592, 0.9953], ["Si", 0.2814, 0.501, 0.0017], ["Si", 0.4684, 0.2785, 0.9989], ["Si", 0.7717, 0.9822, 0.002], ["Si", 0.5326, 0.7125, 0.0005], ["Si", 0.7345, 0.5058, 0.0002], ["Ti", 0.8674, 0.3311, 0.9182], ["O", 0.768, 0.1677, 0.5682], ["O", 0.4618, 0.3191, 0.8729], ["O", 0.7267, 0.0363, 0.9563], ["Ti", 0.0804, 0.0079, 0.5401], ["Ti", 0.2339, 0.62, 0.8474], ["Ti", 0.9496, 0.7616, 0.8873], ["O", 0.5894, 0.4715, 0.5835], ["O", 0.2732, 0.565, 0.7148], ["Ti", 0.6197, 0.401, 0.5266], ["O", 0.461, 0.3612, 0.7694], ["O", 0.1162, 0.415, 0.7564], ["O", 0.2752, 0.3633, 0.5803], ["O", 0.177, 0.8543, 0.5532], ["O", 0.1345, 0.1343, 0.4489], ["O", 0.1245, 0.6358, 0.4511], ["O", 0.0159, 0.7635, 0.6393], ["Ti", 0.3079, 0.7391, 0.9336], ["Ti", 0.0489, 0.779, 0.5819], ["Ti", 0.5826, 0.251, 0.7536], ["O", 0.4069, 0.1001, 0.8448], ["O", 0.0117, 0.6201, 0.7167], ["O", 0.4503, 0.9078, 0.7956], ["O", 0.763, 0.7929, 0.4821], ["O", 0.7893, 0.6868, 0.682], ["O", 0.2515, 0.1665, 0.6409], ["O", 0.3839, 0.122, 0.7518], ["O", 0.2573, 0.8897, 0.9624], ["O", 0.3431, 0.8716, 0.8792], ["Ti", 0.0758, 0.3431, 0.8286], ["O", 0.2434, 0.6088, 0.9668], ["O", 0.6045, 0.5466, 0.8432], ["O", 0.9379, 0.3822, 0.8715], ["O", 0.7593, 0.0669, 0.8349], ["O", 0.8542, 0.893, 0.8965], ["O", 0.9177, 0.3944, 0.6979], ["O", 0.9303, 0.2069, 0.6409], ["O", 0.012, 0.9722, 0.4878], ["O", 0.8578, 0.1628, 0.8974], ["O", 0.2808, 0.805, 0.4759], ["Ti", 0.2782, 0.6995, 0.755], ["O", 0.6116, 0.8105, 0.8528], ["O", 0.2988, 0.3054, 0.7046], ["O", 0.8447, 0.1456, 0.7245], ["O", 0.191, 0.0123, 0.8064], ["Ti", 0.266, 0.117, 0.7], ["O", 0.1331, 0.7414, 0.8839], ["O", 0.7114, 0.3267, 0.8822], ["O", 0.2561, 0.6691, 0.631], ["O", 0.3063, 0.1484, 0.9248], ["Ti", 0.3878, 0.6411, 0.6685], ["O", 0.6369, 0.6128, 0.9843], ["O", 0.1284, 0.1005, 0.9835], ["O", 0.1492, 0.4356, 0.6495], ["Ti", 0.4811, 0.9244, 0.853], ["O", 0.7122, 0.3276, 0.6353], ["O", 0.4186, 0.7473, 0.7261], ["O", 0.4831, 0.2779, 0.6365], ["O", 0.0971, 0.5832, 0.5685], ["Ti", 0.311, 0.3169, 0.6454], ["O", 0.9734, 0.9273, 0.5757], ["O", 0.3434, 0.6235, 0.8888], ["O", 0.9025, 0.897, 0.7216], ["O", 0.9707, 0.7129, 0.9449], ["Zr", 0.0547, 0.9388, 0.763], ["Ti", 0.1418, 0.1455, 0.9168], ["Ti", 0.753, 0.0168, 0.7089], ["Ti", 0.7576, 0.7131, 0.5333], ["O", 0.4601, 0.7497, 0.9563], ["O", 0.2423, 0.7598, 0.811], ["O", 0.5287, 0.2248, 0.9546], ["Ti", 0.753, 0.0239, 0.8972], ["O", 0.5221, 0.2584, 0.5465], ["O", 0.6751, 0.2881, 0.8032], ["Ti", 0.6491, 0.694, 0.7127], ["O", 0.4535, 0.9809, 0.4851], ["O", 0.8428, 0.6708, 0.8556], ["O", 0.9523, 0.243, 0.8052], ["O", 0.4821, 0.7645, 0.6436], ["O", 0.297, 0.2874, 0.4813], ["O", 0.5616, 0.5661, 0.6828], ["O", 0.3724, 0.3895, 0.984], ["O", 0.5245, 0.0114, 0.5966], ["Ti", 0.5742, 0.4334, 0.6387], ["Ti", 0.6906, 0.6821, 0.8297], ["O", 0.1202, 0.4998, 0.8429], ["O", 0.3148, 0.5563, 0.7933], ["Ti", 0.3008, 0.4157, 0.7597], ["Ti", 0.2154, 0.5244, 0.6054], ["Ti", 0.5936, 0.3823, 0.8469], ["O", 0.6858, 0.675, 0.7688], ["O", 0.6146, 0.0785, 0.7411], ["Ti", 0.0652, 0.467, 0.7053], ["O", 0.6376, 0.8652, 0.7109], ["O", 0.8035, 0.4366, 0.96], ["Ti", 0.3352, 0.9012, 0.5186], ["O", 0.6627, 0.3221, 0.7133], ["O", 0.0185, 0.8647, 0.824], ["O", 0.5711, 0.0364, 0.8921], ["O", 0.5111, 0.4651, 0.4888], ["O", 0.9203, 0.3972, 0.5738], ["O", 0.0451, 0.1665, 0.555], ["O", 0.1357, 0.2381, 0.8693], ["Ti", 0.8145, 0.2185, 0.8374], ["O", 0.6755, 0.785, 0.5765], ["O", 0.619, 0.1282, 0.4532], ["O", 0.113, 0.9974, 0.8942], ["Ti", 0.9439, 0.523, 0.5395], ["Ti", 0.822, 0.2679, 0.682], ["Zr", 0.4763, 0.9423, 0.7343], ["O", 0.7242, 0.318, 0.489], ["Ti", 0.9412, 0.7485, 0.6905], ["Ti", 0.9152, 0.2303, 0.5844], ["O", 0.4253, 0.8033, 0.5529], ["Ti", 0.3028, 0.1375, 0.8034], ["O", 0.3894, 0.4896, 0.6378], ["O", 0.1271, 0.0781, 0.7263], ["O", 0.9188, 0.7022, 0.5489], ["Zr", 0.6215, 0.1643, 0.6056], ["O", 0.71, 0.08, 0.6582], ["O", 0.0116, 0.2642, 0.9502], ["O", 0.8751, 0.8786, 0.9919], ["Ti", 0.1714, 0.8908, 0.8528], ["O", 0.2645, 0.0616, 0.5359], ["O", 0.3525, 0.9804, 0.6889], ["O", 0.7583, 0.5451, 0.528], ["O", 0.2447, 0.296, 0.8017], ["Ti", 0.4603, 0.174, 0.9037], ["O", 0.9828, 0.4746, 0.4856], ["O", 0.1533, 0.8104, 0.7363], ["Ti", 0.5286, 0.8452, 0.5955], ["O", 0.6224, 0.6328, 0.4477], ["Zr", 0.3373, 0.2343, 0.5393]]}, "definitions": "The barrier for holes is the channel's valence edge less the insulator's, and that for electrons is the insulator's conduction edge less the channel's. By our own rule, the glass's valence edge passes over one filled level for every 20 anions, which in oxides usually puts it 0.2 to 0.7 eV under the highest, and with nitrogen can put it further. Its conduction edge passes over up to as many empty levels that are spread over fewer than ten atoms.", "notes_on_the_results": {"why_null": "Most of this design's stacks have no gap, so charge can cross their interfaces and pin the line-up. The mean barriers are left null, as are those of each stack with no gap."}, "run_times": ["r²SCAN and HSE06 on the channel's crystal in our DFT code (8 atoms): 26 s on 16 vCPUs (Intel Xeon).", "melt, quench and vibrations of the glass with PET-MAD, 6 runs (102 atoms): 1,871 to 3,181 s each on 4 vCPUs (AMD EPYC).", "r²SCAN relaxation of the glass in our DFT code, 6 runs (102 atoms): 281 to 571 s each on 16 vCPUs (AMD EPYC, Intel Xeon).", "levels of the glass in our DFT code, once with HSE06 and twice with dielectric-dependent PBE0, 6 runs (102 atoms): 290 to 470 s each on 16 vCPUs (AMD EPYC, Intel Xeon).", "melt and quench of the insulator on the channel with PET-MAD, 10 runs (221 atoms): 672 to 1,486 s each on 16 vCPUs (AMD EPYC, Intel Xeon).", "r²SCAN relaxation of the stack in our DFT code, 10 runs (221 atoms): 139 to 474 s each on 16 vCPUs (AMD EPYC, Intel Xeon)."]}